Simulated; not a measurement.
{"formula": "C11H16Cu3N6OS3", "space_group": "P-1", "property": "effective masses", "method": {"name": "r²SCAN+rVV10 without spin–orbit coupling or phonons, as the bare bands' conductivity masses, averaged over each edge's carriers at 300 K", "program": "The DFT code and BoltzTraP2 26.3.1"}, "notes": ["A carrier's mass is the harmonic mean over directions.", "The distance to the next band is the least at one k-point, among the states within 0.1 eV of the edge.", "The moments are held in their order, which a real crystal may have lost at 300 K. Another order, even of nearly the same energy, can halve or double a heavy mass.", "Values are capped at 50 mₑ. A heavier mass is only rough, and the interpolation's noise can make it far too light.", "Coordinates of k are in the reciprocal axes of the conventional cell.", "The remaining notes are on the crystal's structure and ground state.", "r²SCAN binds monovalent Cu in oxides too weakly against divalent Cu and the metal, by about 0.1 eV for each Cu atom in our test against measurement. So it makes Cu₂O unstable against CuO and Cu, though the real one is stable.", "Without a U, the gap in r²SCAN+rVV10 of a compound with moments on an open d shell can be several times too narrow.", "r²SCAN+rVV10 can choose the wrong magnetic order, or give one to a crystal that really has none."], "caution": "Some of these results are doubtful; see the notes after them.", "structure": {"cell": {"a": 9.746, "b": 9.982, "c": 10.398, "alpha": 96.26, "beta": 102.42, "gamma": 114.22}, "sites": [["Cu", "2i", 0.0893, 0.2016, 0.0628], ["Cu", "2i", 0.3576, 0.8896, 0.4517], ["Cu", "2i", 0.3958, 0.0741, 0.9902], ["C", "2i", 0.0427, 0.1028, 0.6472], ["C", "2i", 0.0891, 0.1686, 0.7933], ["C", "2i", 0.0945, 0.3507, 0.3289], ["C", "2i", 0.187, 0.3273, 0.8563], ["C", "2i", 0.2225, 0.5116, 0.19], ["C", "2i", 0.2354, 0.8482, 0.1485], ["C", "2i", 0.2702, 0.4331, 0.7776], ["C", "2i", 0.2879, 0.5135, 0.0695], ["C", "2i", 0.3415, 0.3693, 0.3063], ["C", "2i", 0.4, 0.1215, 0.7097], ["C", "2i", 0.3953, 0.7897, 0.7259], ["O", "2i", 0.0527, 0.0573, 0.1733], ["N", "2i", 0.0422, 0.0841, 0.8781], ["N", "2i", 0.1934, 0.3656, 0.9809], ["N", "2i", 0.1935, 0.3704, 0.2374], ["N", "2i", 0.2586, 0.8551, 0.2647], ["N", "2i", 0.3953, 0.1144, 0.8205], ["N", "2i", 0.4881, 0.8285, 0.8321], ["H", "2i", 0.0145, 0.6473, 0.7215], ["H", "2i", 0.0853, 0.9512, 0.3931], ["H", "2i", 0.0815, 0.0156, 0.631], ["H", "2i", 0.0929, 0.1872, 0.5909], ["H", "2i", 0.0668, 0.2418, 0.3554], ["H", "2i", 0.1092, 0.514, 0.1585], ["H", "2i", 0.1554, 0.4409, 0.4206], ["H", "2i", 0.1864, 0.453, 0.7031], ["H", "2i", 0.2829, 0.604, 0.0209], ["H", "2i", 0.3006, 0.6097, 0.2726], ["H", "2i", 0.3272, 0.3844, 0.7206], ["H", "2i", 0.3566, 0.5418, 0.842], ["H", "2i", 0.3146, 0.2631, 0.3379], ["H", "2i", 0.4115, 0.5356, 0.1008], ["H", "2i", 0.4064, 0.4634, 0.395], ["H", "2i", 0.4135, 0.3778, 0.238], ["S", "2i", 0.201, 0.8395, 0.9851], ["S", "2i", 0.2596, 0.7258, 0.5806], ["S", "2i", 0.4053, 0.1329, 0.5543]], "relaxed_in": "r²SCAN+rVV10", "starting_structure": "a measured one from the Crystallography Open Database"}, "values": {"electron_mass_mₑ": "over 50", "electron_masses_by_direction_mₑ": {"at 5° from the normal to the ab plane": "over 50", "at 9° from [110]": "over 50", "at 11° from [1−10]": "over 50"}, "electron_mass_within_layers_mₑ": "over 50", "electron_density_of_states_mass_mₑ": 14, "effective_density_of_conduction_states_at_300_K_per_cm3": 1.3e+21, "conduction_bottom_at": "zone-boundary point k = (0.5, −0.5, 0)", "distance_to_the_next_conduction_band_of_its_spin_eV": 0.37, "hole_mass_mₑ": 2.9, "hole_masses_by_direction_mₑ": {"along c": 0.97, "at 5° from the normal to the ac plane": "over 50", "at 13° from a": "over 50"}, "hole_mass_within_layers_mₑ": 1.9, "hole_density_of_states_mass_mₑ": 6.6, "effective_density_of_valence_states_at_300_K_per_cm3": 4.2e+20, "valence_top_at": "zone-boundary point k = (0, 0.5, 0)", "distance_to_the_next_valence_band_of_its_spin_eV": 0.29}, "ground_state": {"method": "r²SCAN+rVV10", "program": "dft", "energy_above_hull_meV_per_atom": 258, "magnetic_order": "antiferromagnetic"}, "notes_on_the_results": {"notes": ["Electrons, whose edge lies at the zone-boundary point k = (0.5, −0.5, 0): 58 mₑ at 5° from the normal to the ab plane, 170 at 9° from [110] and 1000 at 11° from [1−10], with a harmonic mean of 120. Within the layers the mass runs from 62 mₑ at 8° from c to 610 at 5° from a, with a harmonic mean of 110. Their density-of-states mass, with all bands and valleys, is 14.2 mₑ. At the edge's own wavevector, the next band of its spin lies 0.45 eV higher. Among the states within 0.1 eV of the edge, that vertical distance falls to about 0.37 eV.", "The valence band comes within 0.02 eV of its top at the zone-boundary point k = (0.5, −0.5, 0) too.", "Holes, whose edge lies at the zone-boundary point k = (0, 0.5, 0): 0.97 mₑ along c, 390 at 5° from the normal to the ac plane and 1900 at 13° from a, with a harmonic mean of 2.91. Within the layers the mass runs from 0.97 mₑ along c to 1800 at 12° from a, with a harmonic mean of 1.94, or 1.91 with the heavier counted as 50. Their band comes within 0.02 eV of that edge at the zone-boundary point k = (0.5, −0.5, 0), where the gap counts as direct. Their density-of-states mass, with all bands and valleys, is 6.59 mₑ. At the edge's own wavevector, the next band of its spin lies 0.42 eV lower. Among the states within 0.1 eV of the edge, that vertical distance falls to about 0.29 eV.", "HSE06 puts the conduction bottom at zone-boundary point k = (0, 0.5, −0.5), so the electrons' masses may differ from these.", "The gap of these bands, 0.81 eV, is well under HSE06's, 2.21, but HSE06 can overstate the gaps of such compounds, so either may be the nearer.", "The remaining notes are on the crystal's structure and ground state.", "Its volume ends 6% smaller than in the measured structure from which it began. The calculation leaves out thermal and zero-point expansion."], "on_the_method": {"known_error": "We have no test on magnets or on bands as narrow as its electrons', whose masses depend strongly on the functional, and whose real carriers often hop as small polarons."}}, "run_times": {"this_property": ["r²SCAN+rVV10 single point with band energies, 5 runs (80 atoms, 48 k-points, spin-polarised): from 2.5 min (bands at 36 k-points) to 10 min (bands at 320 k-points) on 16 vCPUs (AMD EPYC), summing to 33 min.", "BoltzTraP2, band interpolation and Boltzmann transport (80 atoms, 10 bands, 482 irreducible k-points): 4 s on 4 vCPUs (AMD EPYC).", "Together these used 8.9 vCPU-hours."]}}